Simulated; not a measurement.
{"formula": "C14H12CdN4OS2", "space_group": "C2/c", "property": "refractive index and optical absorption", "method": {"name": "r²SCAN+rVV10 by independent particles, moved to HSE06's gap, without excitons, local fields, phonons or spin–orbit coupling", "program": "dft", "known_error": "In our tests on 54 crystals with direct gaps over 1.2 eV, it missed the refractive index measured below the gap by 3% on average, while Abbe numbers were about a quarter too high, and absorption near the edge was often only half the measured."}, "notes": ["Local fields, which are strong in a molecule or a molecular ion, would lower the index most along its bonds, and can halve the birefringence, though they hardly changed a carbonate's.", "The remaining notes are on the crystal's structure and ground state.", "The gap in r²SCAN+rVV10 is typically 20 to 30% too narrow, by our tests."], "caution": "The crystal's structure or ground state is in some doubt; see the notes after the results.", "structure": {"cell": {"a": 9.447, "b": 7.856, "c": 20.159, "beta": 92.8}, "sites": [["Cd", "4a", 0, 0, 0], ["C", "8f", 0.0629, 0.4491, 0.329], ["C", "8f", 0.1021, 0.3212, 0.2858], ["C", "8f", 0.1467, 0.386, 0.5391], ["C", "8f", 0.1527, 0.1314, 0.6829], ["C", "8f", 0.1665, 0.4633, 0.8663], ["C", "8f", 0.1906, 0, 0.1409], ["C", "8f", 0.2438, 0.2782, 0.2806], ["O", "4e", 0, 0.2276, 0.25], ["N", "8f", 0.0685, 0.2758, 0.5235], ["N", "8f", 0.0847, 0.094, 0.1047], ["H", "8f", 0.0059, 0.1023, 0.3704], ["H", "8f", 0.0482, 0.4798, 0.1665], ["H", "8f", 0.0415, 0.1614, 0.6878], ["H", "8f", 0.1177, 0.2146, 0.0943], ["H", "8f", 0.1357, 0.3664, 0.901], ["H", "8f", 0.2277, 0.3237, 0.7524], ["S", "8f", 0.2506, 0.4563, 0.0624]], "relaxed_in": "r²SCAN+rVV10", "starting_structure": "a measured one from the Crystallography Open Database"}, "values": {"refractive_index_at_long_wavelengths": 1.85, "electronic_permittivity": 3.43, "refractive_index_at_589_nm": 1.91, "refractive_index_at_589_nm_by_polarisation": {"at 17° from c": 1.74, "along b": 1.91, "at 20° from a": 2.06}, "birefringence_at_long_wavelengths": 0.276, "birefringence_at_589_nm": 0.314, "abbe_number": 21, "onset_of_direct_absorption_at_1_per_μm_eV": 4.1, "onset_above_band_gap_eV": 0.02, "onset_of_direct_absorption_at_10_per_μm_eV": 4.48, "direct_absorption_at_589_nm_per_μm": 0, "efficiency_of_an_ideal_solar_cell_0.5_μm_thick_by_direct_absorption_percent": 0.0}, "ground_state": {"method": "r²SCAN+rVV10", "program": "dft", "energy_above_hull_meV_per_atom": 228, "magnetic_order": "none"}, "notes_on_the_results": {"notes": ["Every transition is moved up by 0.80 eV, which makes the least direct gap 4.08 eV, as in HSE06. That is also its band gap.", "The transition across r²SCAN+rVV10's least direct gap, at Γ, is weak: its Kane energy 2|p|²/m is 0.50 eV, as a mean over polarisations. The first transition at that point whose mean Kane energy is 1 eV or more lies 0.43 eV higher.", "Some polarisation reaches 1 per μm at 4.08 eV, and at 4.49 eV all of them do, a spread of 0.41 eV. The first polarisation lies along a and the last along b, 90° apart.", "Up to 11 eV, the mean ε₂, smoothed by 0.1 eV, has peaks of 2.6 at 5.0 eV and 7.5 at 6.4 eV.", "The onsets share the error of HSE06's gap. In our tests on crystals other than halides to which it gave 4 to 6 eV, HSE06 missed 14 measured band gaps by 0.4 eV on average, nearly always too narrow, and 28 edges of absorption by as much, either way.", "The remaining notes are on the crystal's structure and ground state.", "Its volume ends 5% smaller than in the measured structure from which it began."]}, "run_times": {"this_property": ["HSE06 single point with band energies (68 atoms, 9 k-points, bands at 5 k-points): 35 s on 16 vCPUs (AMD EPYC).", "r²SCAN+rVV10 single point with independent-particle optics (68 atoms, 24 k-points, 12-point k-mesh for the optics, 300 bands, k·p interpolation between the k-points): 48 s on 16 vCPUs (AMD EPYC).", "r²SCAN+rVV10 single point with independent-particle optics (68 atoms, 24 k-points, 1 k-point for the optics, 98 empty bands): 33 s on 16 vCPUs (AMD EPYC).", "Together these used 31 vCPU-minutes."]}}